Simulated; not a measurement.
{"formula": "C3H3MnNaO6", "space_group": "P2_13", "property": "dielectric response", "method": {"name": "r²SCAN+U+rVV10 (U = 1.7 eV on Mn) finite displacements for the vibrations and the Born charges, by forces and Berry phases, and HSE06 perturbation theory for the electronic permittivity, at 0 K, in its magnetic order and averaged over that order's domains", "program": "dft", "known_error": "In our tests of this method on magnetic insulators in which HSE06 gave a value, most of them with a U, the electronic permittivity was typically 5% from the measured one (12 crystals, whose mean errors reached 10%), and the static one typically 7% (15, many measured at room temperature, whose mean errors reached 21%), but no tested crystal was molecular or hydrogen-bonded."}, "notes": ["Perturbation theory here doesn't take r²SCAN with spin, so the electronic permittivity is HSE06's, on the same structure.", "Harmonic stretches of bonds to H lie several per cent above the real ones.", "Any group that turns in the real crystal, and would add to the static permittivity, is held here in one orientation.", "The indices and the reflectance, at normal incidence, hold well below the gap and above the vibrations, and the polarisability is by Clausius and Mossotti's relation.", "Tensors have x along a and y in the plane of a and b, and a Born tensor is that of the atom at its site's listed position, with a row for each direction of the field. An element's sites are numbered in the structure's order.", "The listed frequencies are harmonic, at Γ and transverse, with each degenerate set given once. Stability away from Γ wasn't calculated.", "The static permittivity is for a cell that keeps its shape, so it leaves out any part from a piezoelectric strain.", "The remaining notes are on the crystal's structure and ground state.", "In our tests on oxides of divalent Mn or Ni, the gap in r²SCAN with a U was mostly too narrow, by up to 1.8 eV.", "r²SCAN+U+rVV10 can choose the wrong magnetic order, or give one to a crystal that really has none."], "caution": "Some of these results are doubtful; see the notes after them.", "values": {"static_permittivity": 4.07, "electronic_permittivity": 2.11, "ionic_permittivity": 1.96, "refractive_index": 1.45, "principal_refractive_indices": [1.452, 1.452, 1.452], "birefringence": 0.0, "reflectance_below_the_gap": 0.034, "electronic_polarisability_Å3_per_formula_unit": 12.0, "static_permittivity_tensor": [[4.07, 0, 0], [0, 4.07, 0], [0, 0, 4.07]], "electronic_permittivity_tensor": [[2.11, 0, 0], [0, 2.11, 0], [0, 0, 2.11]], "born_charges_e": [{"site": "Na", "mean": 1.1, "tensor": [[1.1, 0, -0.08], [-0.08, 1.1, 0], [0, -0.08, 1.1]]}, {"site": "Mn", "mean": 2.41, "tensor": [[2.41, 0.16, -0.13], [-0.13, 2.41, 0.16], [0.16, -0.13, 2.41]]}, {"site": "H", "mean": -0.05, "tensor": [[-0.26, -0.14, 0.03], [-0.13, 0.06, -0.01], [0.04, -0.02, 0.05]]}, {"site": "C", "mean": 1.56, "tensor": [[0.71, -0.95, 0.2], [-0.92, 2.81, 0.48], [0.4, -0.06, 1.15]]}, {"site": "O1", "mean": -1.32, "tensor": [[-0.74, 0.53, 0.17], [0.32, -2.26, -0.72], [-0.04, -0.03, -0.95]]}, {"site": "O2", "mean": -1.36, "tensor": [[-0.97, -0.59, -0.36], [-0.82, -1.97, -0.58], [-0.3, -0.26, -1.15]]}], "infrared_active_frequencies_cm-1": [63, 74, 77, 87, 105, 120, 137, 146, 156, 179, 188, 190, 197, 214, 220, 233, 252, 268, 268, 275, 287, 293, 299, 785, 786, 788, 1060, 1062, 1063, 1387, 1388, 1392, 1395, 1399, 1404, 1605, 1645, 1672, 2922, 2923, 2925], "permittivity_that_each_adds": [0.05, 0.01, 0.0, 0.02, 0.01, 0.11, 0.02, 0.03, 0.04, 0.0, 0.03, 0.36, 0.0, 0.1, 0.09, 0.0, 0.26, 0.13, 0.0, 0.44, 0.01, 0.02, 0.04, 0.01, 0.02, 0.0, 0.0, 0.0, 0.0, 0.0, 0.02, 0.02, 0.0, 0.0, 0.0, 0.1, 0.03, 0.01, 0.0, 0.0, 0.0], "other_optical_frequencies_cm-1": [42, 61, 86, 93, 113, 125, 161, 167, 186, 205, 212, 249, 260, 268, 292, 309, 785, 788, 1061, 1063, 1388, 1392, 1394, 1409, 1602, 1613, 2922, 2930], "highest_polar_longitudinal_frequency_cm-1": 2927}, "structure": {"cell": {"a": 9.063}, "sites": [["Na", "4a", 0.0603, 0.0603, 0.0603], ["Mn", "4a", 0.6236, 0.6236, 0.6236], ["H", "12b", -0.0031, 0.9346, 0.7125], ["C", "12b", 0.0203, 0.2096, 0.3896], ["O", "12b", 0.0403, 0.0947, 0.3155], ["O", "12b", 0.0472, 0.8228, 0.1535]], "relaxed_in": "r²SCAN+U+rVV10 (U = 1.7 eV on Mn)", "starting_structure": "a measured one from the Crystallography Open Database"}, "ground_state": {"method": "r²SCAN+U+rVV10", "program": "dft", "energy_above_hull_meV_per_atom": 138, "magnetic_order": "antiferromagnetic", "kind_of_order_is_decided_in_this_method": false}, "notes_on_the_results": {"notes": ["Of the 1.96 that the ions add to the mean permittivity, 0.44 comes from the vibration at 275 cm⁻¹ (kinetic energy 54% O, 18% Mn, 13% Na and 11% C), 0.36 from that at 190 cm⁻¹ (49% O, 22% Mn, 12% H and 10% C) and 0.26 from that at 252 cm⁻¹ (58% O and 31% Na). The lowest vibration that adds 0.1 or more is at 120 cm⁻¹ (69% O and 14% C), and adds 0.11. The polar vibrations' mean frequency, weighted by what each adds and taken over inverse squares, is 219 cm⁻¹. That leaves out those under 120 cm⁻¹, which together add only 0.09.", "The lowest optical vibration's kinetic energy is 31% O, 29% Mn, 18% C and 16% Na, and the highest one's 92% H.", "The lowest vibration at Γ, at 42 cm⁻¹, is too near zero to tell whether the crystal would distort.", "For comparison, the crystal was relaxed again and calculated wholly in PBEsol, with a U of 3.9 eV on Mn, without dispersion forces. Its volume there is 5.0% larger. Its gap on the k-mesh is then 3.94 eV. That gives a mean electronic permittivity of 2.19 and a static one of 4.20, with the lowest vibration at 42 cm⁻¹. That relaxation, and any run in PBEsol with phonons or Berry phases, count in this record's times, but not in its values.", "The remaining notes are on the crystal's structure and ground state.", "Its volume ends 7% smaller than in the measured structure from which it began.", "The magnetic order is undecided, since the lowest states are too close to rank with confidence.", "The gap depends on the order: in r²SCAN+U+rVV10 and on the same k-points, another state, with a net moment of 5.0 μB per formula unit, has a gap that is 0.09 eV narrower."]}, "run_times": {"this_property": ["r²SCAN+U+rVV10 finite-difference Γ-point phonons with their ground state (56 atoms, 3×3×3 k-mesh, spin-polarised): 2.5 h on 16 vCPUs (Intel Xeon).", "r²SCAN+U+rVV10 single point with Berry-phase polarisation, 85 runs (56 atoms, 3×3×3 k-mesh, spin-polarised): 21 s to 2.1 min each on 16 vCPUs, summing to 73 min.", "HSE06 single point (56 atoms, 4 k-points, spin-polarised): 79 s on 16 vCPUs (Intel Xeon).", "HSE06 DFPT permittivity and Born charges with their ground state (56 atoms, 4 k-points, further k-points of its own for the field's response, spin-polarised): 28 min on 32 vCPUs (Intel Xeon).", "PBEsol+U single point, 2 runs (56 atoms, spin-polarised): 19 s (3×3×3 k-mesh) and 62 s (54 k-points) on 16 vCPUs.", "PBEsol+U relaxation (56 atoms, 3×3×3 k-mesh, spin-polarised, 9 steps): 51 s on 16 vCPUs (AMD EPYC).", "PBEsol+U single point with band energies, 2 runs (56 atoms, 54 k-points, spin-polarised): 91 s (bands at 45 k-points) and 3.8 min (bands at 58 k-points) on 16 vCPUs.", "PBEsol+U DFPT Γ-point phonons, permittivity and Born charges with their ground state (56 atoms, 3×3×3 k-mesh, further k-points of its own for the field's response, spin-polarised): 16 min on 16 vCPUs (AMD EPYC).", "Together these used 81 vCPU-hours."]}}